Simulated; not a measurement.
{"formula": "CoP2", "space_group": "P2_1/c", "property": "point defect", "of": {"defect": "Si on P's site", "site": ["P", "4e", 0.3424, 0.6262, 0.1327]}, "method": {"name": "r²SCAN supercell at one k-point, searched from several starting structures in PBEsol, corrected for its size, and set against HSE06's band edges", "program": "VASP 6.6.1, with our DFT code for the band edges and the permittivity, and pydefect 0.10.1 for the correction", "known_error": "Twenty-four acceptors' levels were 0.26 eV from measured ones on average, and mostly too deep; formation energies were 0.5 eV off for Schottky and Frenkel pairs, nearly all in halides, and a like calculation of neutral oxygen vacancies was 0.8 eV off."}, "notes": ["Charges from +1 to −1 were calculated, in a supercell of 72 atoms whose images lie 10.2 Å apart. There, at one mean-value k-point, away from Γ, VASP relaxed nine defect structures with PBEsol, and then, with r²SCAN, the best at each charge that the defect held. A relaxation stops, often at its first step in the second functional, once it is predicted to gain under 4 meV more in the first or 8 meV in the second, and that gain is counted. One that runs out of steps may have up to 50 meV left. The size correction (after Kumagai and Oba) uses a static permittivity of 27 to 34 by axis. Of two sites it is on the one that is lowest at a charge of −1, by 0.10 eV in PBEsol. Its other charges were started only there, and on another site its levels may differ.", "Aligned by the mean electrostatic potential, HSE06's valence-band top lies 0.35 eV below r²SCAN's, and its conduction-band bottom 0.12 eV below r²SCAN's, whose gap is 0.54 eV with the supercell's settings. Unless it is said below, a deep level stays put while those edges move, so its depth changes by that edge's shift.", "This method can miss carriers that trap themselves on low-spin Co in its oxides, so it may miss one on Co here, and a shallow level may in truth be deep.", "Only the nearest neighbours are listed, so longer bonds may be left out. HSE06 may make the gap of a non-magnetic compound of Co far too wide, as it does pyrite's by over 1 eV, so levels may lie nearer one edge or both than is given. The edges' error also passes into the formation energies of charged states, and of those with a shallow or localised carrier."], "caution": "The crystal's structure or ground state is in some doubt; see the notes after the results.", "values": {"host_band_gap_eV": 0.77, "stable_charges": [0, -1], "transition_levels": [{"charges": "0/-1", "above_valence_band_eV": 0.01, "below_conduction_band_eV": 0.76, "kind": "shallow acceptor"}], "formation_energy_with_fermi_level_at_valence_band_top_eV": {"0": 1.28, "-1": 1.29}, "formation_energy_with_fermi_level_in_mid_gap_eV": 0.91, "growth_for_these_energies": {"favours_the_defect": "most", "chemical_potentials_from_elements_at_0_K_eV": {"Si": -0.41, "P": -0.49}, "in_equilibrium_with": ["solid CoP₃ from the Materials Project", "solid Co₂SiP (structure by analogy)"]}}, "structure": {"cell": {"a": 5.519, "b": 5.523, "c": 5.586, "beta": 114.34}, "sites": [["Co", "4e", 0.2279, 0.0019, 0.2123], ["P", "4e", 0.1607, 0.1279, 0.8187], ["P", "4e", 0.3424, 0.6262, 0.1327]], "relaxed_in": "r²SCAN", "starting_structure": "a measured one from the Crystallography Open Database"}, "ground_state": {"method": "r²SCAN", "program": "our DFT code", "energy_above_hull_meV_per_atom": 0, "magnetic_order": "none"}, "notes_on_the_results": {"notes": ["The level (0/−1) is shallow: no deeper state of its hole was found by a search that began in PBEsol, and a hydrogen-like model with a calculated band mass of 0.56 free-electron masses binds it by under 0.01 eV.", "At a charge of −1, it has 1 P at 2.26 Å and 3 Co at 2.29 to 2.33 Å, where P had 1 P at 2.22 Å and 3 Co at 2.27 Å.", "The remaining notes are on the crystal's structure and ground state.", "Learned potentials relaxed some other structures of this formula and put them higher, and DFT didn't calculate them, so one may still be lower.", "At its size, the gap in r²SCAN is typically 20 to 40% too narrow, by our tests, and can be under half the real one."]}, "run_times": {"this_property": ["Our DFT code, r²SCAN single point (12 atoms, 60 k-points): 7 s on 4 vCPUs (AMD EPYC).", "Our DFT code, HSE06 single point with band energies (12 atoms, 90 k-points, bands at 9 k-points): 2.9 min on 16 vCPUs (AMD EPYC).", "Our DFT code, r²SCAN single point with band energies (12 atoms, 144 k-points, bands at 4 k-points): 14 s on 4 vCPUs (AMD EPYC).", "Our DFT code, r²SCAN DFPT Γ-point phonons, permittivity and Born charges with their ground state (12 atoms, 252 k-points, further k-points of its own for the field's response): 74 s on 16 vCPUs (AMD EPYC).", "pydefect, finite-size charge corrections, 8 runs: 2 s each on 4 vCPUs, summing to 16 s.", "Its runs, timed or not, include those on the perfect crystal, and any on an element, but not those behind its hull of competing phases."]}}